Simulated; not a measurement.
{"formula": "ZnSiAsP", "space_group": "Cc", "property": "point defect", "of": {"defect": "As on P's site"}, "method": {"name": "HSE06 supercell at one k-point, with the atoms held where r²SCAN left them after a search in PBEsol, and corrected for its size", "program": "VASP 6.6.1, with our DFT code for the band gap and the permittivities, and pydefect 0.10.1 for the correction"}, "notes": ["Charges from +2 to −2 were calculated, in a supercell of 48 atoms whose images lie 10.2 Å apart. There, at one mean-value k-point, away from Γ, VASP relaxed 13 defect structures with PBEsol, and then, with r²SCAN, the best at each charge that the defect held. A relaxation stops, often at its first step in the second functional, once it is predicted to gain under 4 meV more in the first or 8 meV in the second, and that gain is counted. One that runs out of steps may have up to 50 meV left. The size correction (after Kumagai and Oba) uses a static permittivity of 11.8 to 12.0 by axis.", "VASP then ran HSE06 on one of the defect's structures and on the perfect cell, with the atoms held. Those are the states that were stable in r²SCAN or might become so, and the hybrid hasn't tested any other charge. The valence-band top is the perfect cell's highest level, moved by r²SCAN's step from its k-point to the true top, and the gap of 1.8 eV is HSE06's by our DFT code.", "An electron that might trap itself beside it wasn't sought. Only the nearest neighbours are listed, so longer bonds may be left out.", "The remaining notes are on the crystal's structure and ground state.", "The gap in r²SCAN is typically 20 to 30% too narrow, by our tests."], "structure": {"cell": {"a": 7.771, "b": 7.766, "c": 6.576, "beta": 125.75}, "sites": [["Zn", "4a", 0, 0.1338, 0], ["Si", "4a", 0.0137, 0.3803, 0.4998], ["As", "4a", 0.1403, 0.1307, 0.7499], ["P", "4a", 0.1256, 0.3842, 0.2502]], "relaxed_in": "r²SCAN", "starting_structure": "a calculated one from the Open Quantum Materials Database"}, "values": {"host_band_gap_eV": 1.81, "stable_charges": [0], "transition_levels": []}, "ground_state": {"method": "r²SCAN", "program": "our DFT code", "energy_above_hull_meV_per_atom": 4, "magnetic_order": "none"}, "notes_on_the_results": {"notes": ["The defect is neutral at every Fermi level, with no level found in the gap. No positive state was found to be stable in the gap. No negative state was found to be stable in the gap.", "Counting from the valence-band top, the study from r²SCAN's energies, in the same gap, has no level in the gap.", "At a charge of 0, it has 2 Si at 2.35 Å and 2 Zn at 2.43 Å, where P had 2 Si at 2.26 Å and 2 Zn at 2.36 Å."], "on_the_method": {"known_error": "This sort of defect wasn't checked systematically, but donors' levels deeper than 0.1 eV were 0.3 eV from measured ones on average, and anion vacancies' 0.5 eV."}}, "run_times": {"this_property": ["Our DFT code, r²SCAN single point (8 atoms, 60 k-points): 10 s on 4 vCPUs (AMD EPYC).", "Our DFT code, HSE06 single point with band energies (8 atoms, 100 k-points, bands at 3 k-points): 83 s on 16 vCPUs (AMD EPYC).", "Our DFT code, r²SCAN single point with band energies (8 atoms, 128 k-points, bands at 4 k-points): 17 s on 4 vCPUs (AMD EPYC).", "Our DFT code, r²SCAN DFPT Γ-point phonons, permittivity and Born charges with their ground state (8 atoms, 128 k-points, 432-point k-mesh for the density and further k-points of its own for the field's response): 75 s on 16 vCPUs (AMD EPYC).", "pydefect, finite-size charge corrections, 11 runs: 2 s each on 4 vCPUs (AMD EPYC), summing to 22 s.", "Its runs, timed or not, include those on the perfect crystal, and the semilocal search for the defect's structures."]}}